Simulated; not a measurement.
{"formula": "C7H5AgN4", "space_group": "P2_1/c", "property": "refractive index and optical absorption", "method": {"name": "r²SCAN+rVV10 by independent particles, moved to HSE06's gap, without excitons, local fields, phonons or spin–orbit coupling", "program": "dft", "known_error": "In our tests on 54 crystals with direct gaps over 1.2 eV, it missed the refractive index measured below the gap by 3% on average, while Abbe numbers were about a quarter too high, and absorption near the edge was often only half the measured."}, "notes": ["Local fields would lower the index and the absorption most for light polarised perpendicular to its chains.", "The remaining notes are on the crystal's structure and ground state.", "The gap in r²SCAN+rVV10 is typically 20 to 30% too narrow, by our tests."], "structure": {"cell": {"a": 9.99, "b": 6.245, "c": 11.684, "beta": 108.93}, "sites": [["Ag", "4e", 0.0448, 0.144, 0.3485], ["C", "4e", 0.1778, 0.5513, 0.5393], ["C", "4e", 0.2556, 0.0625, 0.1497], ["C", "4e", 0.2857, 0.5453, 0.7601], ["C", "4e", 0.3018, 0.2269, 0.6486], ["C", "4e", 0.3617, 0.0555, 0.3671], ["C", "4e", 0.3793, 0.1271, 0.756], ["C", "4e", 0.41, 0.2357, 0.8655], ["N", "4e", 0.066, 0.6363, 0.3566], ["N", "4e", 0.0833, 0.6904, 0.9236], ["N", "4e", 0.1238, 0.0304, 0.9272], ["N", "4e", 0.1525, 0.7376, 0.0383], ["H", "4e", 0.2491, 0.7082, 0.761], ["H", "4e", 0.2763, 0.1404, 0.5641], ["H", "4e", 0.3833, 0.5302, 0.9518], ["H", "4e", 0.4162, 0.5355, 0.2536], ["H", "4e", 0.4701, 0.1579, 0.9495]], "relaxed_in": "r²SCAN+rVV10", "starting_structure": "a measured one from the Crystallography Open Database"}, "values": {"refractive_index_at_long_wavelengths": 1.89, "electronic_permittivity": 3.57, "refractive_index_at_589_nm": 1.94, "refractive_index_at_589_nm_by_polarisation": {"at 9° from a": 1.66, "along b": 2.01, "nearly perpendicular to the ab plane": 2.13}, "birefringence_at_long_wavelengths": 0.413, "birefringence_at_589_nm": 0.464, "abbe_number": 22, "onset_of_direct_absorption_at_1_per_μm_eV": 4.45, "onset_above_band_gap_eV": 0.23, "onset_of_direct_absorption_at_10_per_μm_eV": 4.59, "direct_absorption_at_589_nm_per_μm": 0, "efficiency_of_an_ideal_solar_cell_0.5_μm_thick_by_direct_absorption_percent": 0.0}, "ground_state": {"method": "r²SCAN+rVV10", "program": "dft", "energy_above_hull_meV_per_atom": 290, "magnetic_order": "none"}, "notes_on_the_results": {"notes": ["Every transition is moved up by 0.99 eV, which makes the least direct gap 4.38 eV, as in HSE06. The band gap in HSE06 is 4.22 eV, and without phonons nothing is absorbed between the two.", "The transition across r²SCAN+rVV10's least direct gap, at Γ, is weak: its Kane energy 2|p|²/m is 0.10 eV, as a mean over polarisations. That is summed over the 2 transitions within about 0.03 eV of the lowest. The first transition at that point whose mean Kane energy is 1 eV or more lies 0.25 eV higher.", "Some polarisation reaches 1 per μm at 4.39 eV, and at 4.52 eV all of them do, a spread of 0.13 eV. The first polarisation lies along b and the last at 28° from a, 90° apart.", "Up to 11 eV, the mean ε₂, smoothed by 0.1 eV, has peaks of 4.9 at 5.1 eV, 5.0 at 6.0 eV, 2.2 at 7.6 eV and 2.2 at 9.5 eV.", "The onsets share the error of HSE06's gap. In our tests on crystals other than halides to which it gave 4 to 6 eV, HSE06 missed 14 measured band gaps by 0.4 eV on average, nearly always too narrow, and 28 edges of absorption by as much, either way.", "The remaining notes are on the crystal's structure and ground state.", "Its volume ends 6% smaller than in the measured structure from which it began. The calculation leaves out thermal and zero-point expansion."]}, "run_times": {"this_property": ["HSE06 single point with band energies (68 atoms, 12 k-points, bands at 7 k-points): 33 s on 32 vCPUs (AMD EPYC).", "r²SCAN+rVV10 single point with independent-particle optics (68 atoms, 32 k-points, 16-point k-mesh for the optics, 310 bands, k·p interpolation between the k-points): 66 s on 16 vCPUs (AMD EPYC).", "r²SCAN+rVV10 single point with independent-particle optics (68 atoms, 32 k-points, 1 k-point for the optics, 96 empty bands): 38 s on 16 vCPUs (AMD EPYC).", "Together these used 45 vCPU-minutes."]}}